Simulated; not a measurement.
{"film": "Ni", "face": "Ni(111)", "precursor": "Ni(CH2CHCH2)Cp", "co_reactants": ["NH3"], "abbreviations": {"CpH": "cyclopentadiene, C5H6", "Cp": "cyclopentadienyl, C5H5"}, "about": "A calculated cycle of thermal atomic layer deposition (ALD), in growth on one face of the film itself, so it says nothing of nucleation on another material. Its values are calculated, and use a measurement only where they say so. The precursor and the process may never have been tried, and volatility wasn't calculated. * marks an adsorbed species, (g) a gas and (s) a solid. Formulas show which atoms are joined, and no multiple bonds.", "caveat": "In rev-vdW-DF2's tests of this slab with Cl, CO and an adatom, a finer k-mesh than the energies' moved an energy of adsorption by up to 0.01 eV (0.8%), a wider cell (where the site was the same) by 0.007 eV (0.4%), and more held layers by 0.01 eV (0.6%), where the percentages are of those energies' mean size. r²SCAN+rVV10 makes the clean slab a stronger magnet than rev-vdW-DF2 does (0.81 μB an atom against 0.65), and can stand apart on it: counted from CH₄ and H₂, it puts a C atom 0.48 eV higher, against at most 0.13 on the pure metals without spin.", "series": ["Thermal ALD on Ni(111) with NH3, in which the metal's precursor changes", "Thermal ALD on Ni(111) from Ni(CH2CHCH2)Cp, in which the co-reactant changes", "Thermal ALD from Ni(CH2CHCH2)Cp and NH3, in which the film or its face changes"], "conditions": "Ni(CH2CHCH2)Cp at 10 Pa for 2 s, then NH3 at 100 Pa for 10 s, each followed by 5 s in vacuum.", "method": {"slab": "The slab was cut from the crystal at rev-vdW-DF2's lattice (a = 3.497 Å), and is 6.1 Å thick, with its lowest 50% of atoms held. It's a magnet in rev-vdW-DF2, with up to 0.7 μB on an atom, and the learned potentials that proposed its structures take no spin.", "dft": "Plane-wave PAW DFT in our DFT code. Each adsorbed fragment and each step was calculated alone on a slab about 11 to 14 Å wide. Learned potentials proposed poses and paths, and rev-vdW-DF2 gave the structures and the adsorbates' harmonic vibrations. r²SCAN+rVV10, optB88-vdW and RPBE are single points on those. optB88-vdW is close kin to rev-vdW-DF2, so their agreement shows little. RPBE has no dispersion, and can leave a molecule unbound on those structures, which acts as a false barrier to its landing, so its kinetics means little for bulky precursors.", "network": "The steps were listed by rule: the loss of each ligand, the scissions of small fragments, chosen transfers of H and of ligands, and the ways to volatile products. A step outside that list may be faster. A metal complex or silane that any of our cycles doses is taken only in the pose in which it lands, even where a step makes it on the face. Some have a form that is lower by 0.2 to about 2 eV, so such a step can be far too slow. A larger ligand breaks down only by the one or two routes that a rough search with the learned potential PET-MAD found easiest, and takes H in one order. That choice matters: for one Ru precursor, adding other cycles' carbon fragments cut the growth 7 to 600 times, and the precursor's own deposition thousands of times.", "rates": "Harmonic transition-state theory, on the adsorbates' own modes less a saddle's lowest, with those under 50 cm⁻¹ raised to that, and ideal gases with their full entropy. There's no tunnelling, and equivalent paths count once. Diffusion and a molecule's landing in its adsorbed state are assumed to have no barrier. An atom joins or leaves a solid, with no barrier, as a bare adatom. On a flat face a lone one usually lies well above the solid, so the last ligand may leave more easily at a real step or island. A metal atom can also do so with one of the face's O, as at a kink, and in a further run with one halogen. Either can give etching, which may or may not be real. Where DFT's layers of a compound film's own elements, or of Al or Zn, gather into islands, atoms also pass straight between those and the solids, which can speed etching as well as growth, though a step's values are a lone adatom's. Other atoms first have to leave theirs.", "simulation": "Our own mean-field rate equations, with 15 sites a nm² and nothing fitted to measurements, ran from the clean face for up to 100 cycles. Residues can go on building up for thousands, so even a growth that isn't marked as still changing may later fall, or stop. By-products never return, one with a metal, Si or B but no C or H leaves no faster than its vapour pressure in that functional allows (where it isn't also a reactant, and the calculated solids and 100 Pa of O2 can make it up; RPBE's is often many powers of ten above the others', and can give false etching), and the face keeps its structure. In a cycle, residues stay on top and block the face, and a solid that their chemical potentials favour is only noted. The precursor was also run by itself, on the steps that all its cycles on this face share, and once more with its metal's carbides, nitrides, oxides and phosphides free to grow and one atomic layer of the film within reach. Any carbon of its own can also become graphite, with no barrier, in a third such run, and in no other. In those three its own O, and its N except on a nitride, are crowded as its other fragments are. No other solid has a surface of its own, so the model can miss the growth of an oxide that ends a real window. The cycles ended sooner only where they repeated exactly, or were very slow to integrate. Any others are marked as still changing if their deposit varied by over 5% plus 0.005 atoms a nm² in the last 30, unless they swing. A swing's mean can depend on the time steps. Bare foreign adatoms that are under 1e-20 a site name no solid, unless the face also holds islands of them, or bare carbon chains.", "crowding": "A fragment's binding weakens as in DFT's layers of it, or of one with the same two or more atoms other than H, and steeply beyond the densest, which a small cell can make too sharp for a large ligand. Any other, and NH3, is raised by the layer's spreading pressure times its van der Waals footprint, and if it's volatile by at most its binding. Any attraction in DFT's layers is left out, unless single atoms gather into islands. A gas with a calculated vapour pressure counts as volatile above 1e-4 Pa, a sharp switch that can itself start or stop the growth. Only this cycle's own layers lend their curves, so another cycle on this face may crowd the same fragment differently. A molecule that may lie on top of the layer takes almost no room, so one that evaporates slowly can pile up past a layer. A metal complex's saddle is raised as its reactants are, and any other by the mean of its two sides. There are no hydrogen bonds between unlike species, so NH3 and H2O are hindered too much. In 5678 of our rev-vdW-DF2 calculations of a fragment or a saddle in a layer of another, made after this rule was chosen, the mean rise was 0.52 eV, and 0.80 eV by this rule, whose mean error was 0.50 eV (77% of the rises' mean size). 40% of those layers were of O, CO, Cl or F, and 75% on pure metals. A full layer can jam, since a step's products need their whole size in it, which can give a false lack of growth. Growth can be very sensitive to those sizes: making one residue 7% smaller cut one cycle's a hundredfold, and giving fragments that differ only in H their own sizes, in place of one, moved some onsets by over 200 K, in several functionals alike. The model also assumes that H crowds only H, that bare metal atoms crowd only each other, that a co-reactant's own O, N, halogen, Si, B, Al or Zn species crowd only each other (but for O beside a halide or oxide precursor), and that all the rest crowd each other. In DFT's layers those groups do crowd each other. The assumption stands in for a real layer's defects and for reactions on top of it, so the groups' amounts can add up to more than a real face holds. One further run has a single group. Where a layer was calculated in two cells, and its lone fragment binds more strongly in the wider one than in the narrower, that gain is left out, as is any smaller repulsion."}, "checks_against_measurements": ["This model missed our pass mark against published processes (70% of each outcome right, and temperatures within 50 K, better than guessing their median and 75% in order). So did an earlier version, whose cases guided its changes. It ran at its own doses, on flat faces, and is fitted to no case, but wasn't built blind to any. Growth counted, self-limited or not, at any temperature that the paper tried, unless one foreign solid stayed favoured. The figures are rev-vdW-DF2's. Its new cases are too few for a pass. Of 6 processes that grew the metal, it grew it in 3, but all of those are just old cases with one more dose. In 6 that grew an oxide or a nitride, it grew no metal, but nothing else either. For 7 precursors, its temperatures of decomposition were a mean 219 K from the published ones (42% of the absolute temperature; +162 K with its sign), or 120 K (23%; +40 K) if their carbon can become graphite, against 85 K for guessing their median. Many of the published ones are only upper bounds, and one is disputed. On the old cases, which are no test of the changes, it grew the metal in 19 of the 24 that did (RPBE in 4, and rev-vdW-DF2 in 2 if every adsorbate crowds every other), and wrongly in 3 of the 11 that didn't. It was off by 78 K (16%; +58 K) in 18 lowest reported temperatures of growth, against 47 K for guessing, and by 267 K (50%; +255 K) in 8 of decomposition, or 126 K (24%; +37 K) with graphite, against 86 K. Temperatures outside 50 to 650 °C count as those ends, and without graphite 9 of the 15 precursors didn't decompose below 650 °C. Most of the processes that grew the metal burn the ligands of Ru, Rh or Ir, and none confirms the model's growth from a chloride, or of a silicide or an aluminide.", "The model also missed our pass mark on published processes for Co, Cu, Ni, Pt, W and four nitrides, with no silicide or aluminide among them. They were listed beforehand, but the model was then changed after runs on closely related cycles, and a few weren't calculated. In rev-vdW-DF2 it grew the metal in 13 of 15 that did (7 if every adsorbate crowds every other, and 4 in RPBE), though two of those were only a Cu precursor's own decomposition. The count stayed at 13 until more of nitrogen's steps were added, which made it 14, but that came after these results had been seen, so the gain is no test. It grew the metal in just 2 of 12 more that had been set aside as poorer tests. It grew a conducting nitride in 2 of 10 that did, and only from 450 °C. Of 28 that gave an oxide, another nitride or nothing, it wrongly grew the conductor in 11 (4 with that crowding), and nothing in 14. With O₂ or O₃ as the only co-reactant, all 12 processes of Co, Cu, Ni and W really gave oxides, but it gave the metal in 7. It was off by a mean 122 K (23% of the absolute temperature; +89 K with its sign) in 11 lowest reported temperatures of growth, most of all on the nitrides, against 79 K for guessing their median. In 11 temperatures of decomposition, many only bounds and none on Cu or Ni, it was off by 264 K (51%; +264 K), or 135 K (26%; +84 K) with graphite, against 66 K. Those figures count as 650 °C the 2 that didn't grow below that, and the 7 that didn't decompose (1 with graphite).", "Against the tabulated enthalpies of 26 whole reactions of 12 precursors (halides, carbonyls and RuO₄), for each molecule of precursor, the mean absolute error was 1.57 eV (47% of the mean size) in rev-vdW-DF2, 1.59 (47%) in r²SCAN+rVV10, 1.94 (57%) in optB88-vdW and 1.76 (52%) in RPBE. Every one was too far uphill in every method, so the methods' spread doesn't show this error. VASP repeated three of them in all but RPBE, and was a further 0.05 to 0.36 eV uphill (2% to 13% of the error). In rev-vdW-DF2, 93 differences between them of over 0.3 eV (5.1 on average) were 15% off, and 95% had the right sign. So rev-vdW-DF2 missed our pass mark (0.5 eV and 15%). For 3 that burn two precursors' ligands, the mean absolute error was 5.53 eV (8.9% of the mean size) in rev-vdW-DF2, 4.46 (7.1%) in r²SCAN+rVV10, 5.67 (9.1%) in optB88-vdW and 4.88 (7.8%) in RPBE. So rev-vdW-DF2 missed our pass mark (the same).", "Against 15 barriers of small molecules on Ru, Rh, Ir and NiAl, derived from measurements (three are those of functionals that match molecular beams, one of them RPBE), the mean absolute error was 0.41 eV (46% of the mean size) in rev-vdW-DF2, 0.50 (55%) in r²SCAN+rVV10, 0.35 (39%) in optB88-vdW and 0.16 (18%) in RPBE. On average rev-vdW-DF2 put the 7 from the gas 0.56 eV (77%) too low, the 5 splittings on the surface 0.29 eV (31%) too low and the 3 recombinations 0.28 eV (22%) too high. In rev-vdW-DF2, 29 differences between them of over 0.2 eV (0.87 on average) were 58% off, and 86% had the right sign. So rev-vdW-DF2 missed our pass mark (0.2 eV and 25%, with differences under 50% off and 85% right in sign). RPBE met it. Trends between faces are barely tested. No measured case had a halogen, a precursor or a large ligand, or was on Mo or a silicide.", "Against 9 binding energies of H, O and small molecules on Ru, Rh and Ir, derived from measurements, the mean absolute error was 0.33 eV (29% of the mean size) in rev-vdW-DF2, 0.49 (43%) in r²SCAN+rVV10, 0.33 (29%) in optB88-vdW and 0.29 (25%) in RPBE. In rev-vdW-DF2, all of them were too strong. RPBE's error is mostly that of NH₃ and two alkanes, which it binds too weakly or not at all. In rev-vdW-DF2, 7 differences between them of over 0.2 eV (0.61 on average) were 25% off, and 100% had the right sign. So rev-vdW-DF2 missed our pass mark (0.2 eV and 25%, with differences under 50% off and 85% right in sign). Trends between faces are barely tested. No measured case had a halogen, a precursor or a large ligand, or was on Mo or a compound."], "this_network": {"fragments": 74, "steps": {"with a saddle": 100, "with no saddle on their lowest proposed path": 1, "with an estimated top": 3}, "layers": 14}, "how_steps_are_given": "Each functional's list is the reaction energy and the barrier (electronic, in eV), and log10 of the rate constant per second at 200, 300 and 400 °C. All are for the bare face, and count from reactants that lie apart, so crowding changes them. A rate is the constant times each reactant's coverage, and a landing's is for one site at its dose's pressure. The bonds and the prefactor are rev-vdW-DF2's, and the prefactor goes with the electronic barrier at 300 °C. The lists of fastest steps rank only scissions, chosen transfers and desorption, and not additions or most other reverse steps, which may be faster.", "cycle": {"simulation": "rev-vdW-DF2's at 375 °C", "outcome": "self-limited growth", "its last cycle's balance for each Ni atom, to two figures, without traces but with side reactions, which an endless supply of gas can make huge": "Ni(CH2CHCH2)Cp(g) + 82 NH3(g) → Ni(s) + 8 HCN(g) + 120 H2(g) + 37 N2(g)", "route": "One closed route along that cycle's net flows, for one unit of Ni. Others run beside it, so its net reaction needn't be the balance.", "net": {"reaction": "Ni(CH2CHCH2)Cp(g) + 8 NH3(g) → Ni(s) + 8 HCN(g) + 13 H2(g)", "electronic energy, and free energy at 200, 300 and 400 °C with each gas at 1 bar, in eV": {"rev-vdW-DF2": [15.88, 5.36, 3.78, 2.17], "r²SCAN+rVV10": [17.78, 7.26, 5.68, 4.07], "optB88-vdW": [14.98, 4.46, 2.88, 1.27], "RPBE": [14.97, 4.46, 2.88, 1.27]}, "agreement": "The functionals agree on the sign at 300 °C, where they differ by up to 2.80 eV, or 74% of its mean size.", "by_other_methods": {"about": "Enthalpy at 298 K, partly from measurement. The gases and the solid's free atoms are in each method, in Gaussians, with rev-vdW-DF2's vibrations. The atoms condense by their elements' measured enthalpies of sublimation (CRC Handbook, 2000), and a compound forms from its elements in rev-vdW-DF2. It has no spin–orbit coupling, whose lowering of a heavy atom would put deposition further downhill. No rate or simulation uses it. Against the tabulated enthalpies of 12 reductions of gaseous halides and oxides by H₂, the mean absolute error was 0.46 eV (20% of the mean size) in ωB97M-V, 0.55 (23%) in ωB97M(2) and 0.35 (15%) in CCSD(T). So ωB97M-V missed our pass mark (0.5 eV and 15%). On the 26 reactions by which the slabs' methods were checked, the mean absolute error was 0.72 eV (21% of the mean size) in ωB97M-V, 0.85 (25%) in ωB97M(2) and 0.32 (9.4%) in CCSD(T). On the 3 that burn ligands, the mean absolute error was 1.68 eV (2.7% of the mean size) in ωB97M-V, 1.68 (2.7%) in ωB97M(2) and 0.32 (2.1%) in CCSD(T) (on the 1 that gave a value). No scored case had Rh or Ir. The double hybrid ωB97M(2) can break down on Ni and Co complexes: it gives 4.0 eV for Ni(CO)4 → Ni + 4 CO, over twice CCSD(T)'s 1.9. No scored case had Co.", "enthalpy_at_25_°C_eV": {"CCSD(T)": 12.62, "ωB97M-V": 12.72, "ωB97M(2)": 13.96}}}, "doses": [{"dose": "Ni(CH2CHCH2)Cp", "sum": "Ni(CH2CHCH2)Cp(g) → Ni(s) + 2 CCHCHC* + 3 H2(g)", "steps": [{"step": "Ni(CH2CHCH2)Cp(g) → Ni(CH2CHCH2)(Cp)*", "rev-vdW-DF2": [-1.08, 0.0, 3.8, 3.8, 3.7], "r²SCAN+rVV10": [-1.18, 0.0, 3.8, 3.8, 3.7], "optB88-vdW": [-1.03, 0.0, 3.8, 3.8, 3.7], "RPBE": [0.55, 0.55, -6.0, -4.9, -4.1]}, {"step": "Ni(CH2CHCH2)(Cp)* → Ni(cyclo[CCHCHCHCH])(CH2CHCH2)* + H*", "rev-vdW-DF2": [-1.73, 0.55, 8.1, 9.0, 9.6], "r²SCAN+rVV10": [-1.84, 0.5, 8.6, 9.3, 9.9], "optB88-vdW": [-1.71, 0.53, 8.3, 9.1, 9.7], "RPBE": [-1.18, 0.42, 9.5, 10.1, 10.6], "bonds_at_the_saddle": "C–H 1.65 Å", "log10_prefactor": 13.8}, {"step": "Ni(cyclo[CCHCHCHCH])(CH2CHCH2)* → Ni(CH2CHCH2)* + cyclo[CCHCHCHCH]*", "note": "Its lowest proposed path only rose, with no saddle, so the barrier is a lower bound for that path.", "rev-vdW-DF2": [0.91, 0.91, 4.4, 6.0, 7.1], "r²SCAN+rVV10": [1.04, 1.04, 3.0, 5.0, 6.4], "optB88-vdW": [0.88, 0.88, 4.7, 6.4, 7.4], "RPBE": [0.62, 0.69, 6.1, 7.3, 8.2], "log10_prefactor": 14.0}, {"step": "cyclo[CCHCHCHCH]* → CHCHCHCHC*", "rev-vdW-DF2": [-0.25, 0.58, 7.0, 8.0, 8.7], "r²SCAN+rVV10": [-0.37, 0.61, 6.7, 7.7, 8.5], "optB88-vdW": [-0.23, 0.65, 6.2, 7.4, 8.2], "RPBE": [-0.17, 0.7, 5.7, 6.9, 7.8], "bonds_at_the_saddle": "C–C 1.92 Å", "log10_prefactor": 13.1}, {"step": "CHCHCHCHC* → CHCCHCHC* + H*", "rev-vdW-DF2": [-0.28, 0.75, 6.7, 7.9, 8.8], "r²SCAN+rVV10": [-0.09, 0.98, 4.2, 5.9, 7.0], "optB88-vdW": [-0.24, 0.76, 6.6, 7.8, 8.6], "RPBE": [-0.29, 0.72, 7.0, 8.2, 9.0], "bonds_at_the_saddle": "C–H 1.52 Å", "log10_prefactor": 14.5}, {"step": "CHCCHCHC* → CCHCHC* + CH*", "rev-vdW-DF2": [0.39, 1.11, 1.4, 3.4, 4.8], "r²SCAN+rVV10": [0.41, 1.06, 1.9, 3.8, 5.2], "optB88-vdW": [0.43, 1.18, 0.7, 2.8, 4.3], "RPBE": [0.55, 1.32, -0.8, 1.6, 3.3], "bonds_at_the_saddle": "C–C 1.93 Å", "log10_prefactor": 13.2}, {"step": "Ni(CH2CHCH2)* → Ni* + CH2CHCH2*", "rev-vdW-DF2": [0.11, 0.42, 7.8, 8.5, 9.0], "r²SCAN+rVV10": [-0.05, 0.32, 8.9, 9.4, 9.8], "optB88-vdW": [0.26, 0.46, 7.4, 8.1, 8.7], "RPBE": [0.72, 0.9, 2.7, 4.3, 5.4], "bonds_at_the_saddle": "Ni–C 2.65 Å", "log10_prefactor": 12.2}, {"step": "CH2CHCH2* → CH2CHCH* + H*", "rev-vdW-DF2": [0.0, 0.55, 8.3, 9.1, 9.7], "r²SCAN+rVV10": [0.01, 0.59, 7.9, 8.8, 9.4], "optB88-vdW": [0.04, 0.6, 7.8, 8.7, 9.4], "RPBE": [0.07, 0.62, 7.5, 8.5, 9.2], "bonds_at_the_saddle": "C–H 1.75 Å", "log10_prefactor": 14.0}, {"step": "CH2CHCH* → CHCHCH* + H*", "rev-vdW-DF2": [-0.13, 0.45, 9.5, 10.1, 10.6], "r²SCAN+rVV10": [-0.06, 0.5, 8.9, 9.7, 10.3], "optB88-vdW": [-0.11, 0.49, 9.0, 9.8, 10.3], "RPBE": [-0.05, 0.51, 8.8, 9.6, 10.2], "bonds_at_the_saddle": "C–H 1.70 Å", "log10_prefactor": 14.1}, {"step": "CHCHCH* → C2H2* + CH*", "rev-vdW-DF2": [-0.28, 0.75, 5.2, 6.6, 7.6], "r²SCAN+rVV10": [-0.17, 0.81, 4.7, 6.1, 7.1], "optB88-vdW": [-0.23, 0.83, 4.5, 6.0, 7.0], "RPBE": [-0.25, 0.81, 4.7, 6.1, 7.2], "bonds_at_the_saddle": "C–C 1.98 Å", "log10_prefactor": 13.2}, {"step": "2 CH* → C2H2*", "rev-vdW-DF2": [-0.32, 0.75, 5.0, 6.5, 7.4], "r²SCAN+rVV10": [-0.52, 0.66, 6.0, 7.3, 8.1], "optB88-vdW": [-0.28, 0.78, 4.6, 6.1, 7.2], "RPBE": [-0.31, 0.78, 4.7, 6.2, 7.2], "bonds_at_the_saddle": "C–C 1.90 Å", "log10_prefactor": 13.0}, {"step": "C2H2* → CHC* + H*", "times": "2", "rev-vdW-DF2": [0.31, 1.13, 2.9, 4.8, 6.1], "r²SCAN+rVV10": [0.29, 1.13, 2.9, 4.8, 6.2], "optB88-vdW": [0.34, 1.17, 2.4, 4.4, 5.8], "RPBE": [0.39, 1.24, 1.7, 3.9, 5.3], "bonds_at_the_saddle": "C–H 1.77 Å", "log10_prefactor": 14.7}, {"step": "2 CHC* → CCHCHC*", "rev-vdW-DF2": [-0.29, 1.1, 1.1, 3.2, 4.6], "r²SCAN+rVV10": [-0.21, 1.11, 1.0, 3.1, 4.5], "optB88-vdW": [-0.34, 1.11, 1.0, 3.1, 4.6], "RPBE": [-0.37, 1.12, 0.9, 3.0, 4.5], "bonds_at_the_saddle": "C–C 1.98 Å", "log10_prefactor": 12.8}, {"step": "2 H* → H2*, with no saddle by assumption", "times": "3", "note": "Many starts of H2* fell apart as they relaxed on the learned potential PET-MAD, so the simulation lets it split and rejoin with no saddle, beside any path that has one. DFT didn't test that.", "reaction_energy_eV": {"rev-vdW-DF2": 0.82, "r²SCAN+rVV10": 0.85, "optB88-vdW": 0.79, "RPBE": 0.76}}, {"step": "H2* → H2(g)", "times": "3", "rev-vdW-DF2": [0.26, 0.26, 11.8, 12.2, 12.4], "r²SCAN+rVV10": [0.35, 0.35, 10.9, 11.4, 11.7], "optB88-vdW": [0.2, 0.2, 12.5, 12.7, 12.9], "RPBE": [0.0, 0.0, 13.0, 13.1, 13.1], "log10_prefactor": 14.4}, {"step": "Ni* → Ni(s)", "reaction_energy_eV": {"rev-vdW-DF2": -1.17, "r²SCAN+rVV10": -1.26, "optB88-vdW": -1.11, "RPBE": -1.05}}]}, {"dose": "NH3", "sum": "2 CCHCHC* + 8 NH3(g) → 8 HCN(g) + 10 H2(g)", "steps": [{"step": "CCHCHC* → 2 CHC*", "times": "2", "rev-vdW-DF2": [0.29, 1.38, -0.5, 2.0, 3.8], "r²SCAN+rVV10": [0.21, 1.32, 0.2, 2.5, 4.2], "optB88-vdW": [0.34, 1.45, -1.2, 1.4, 3.3], "RPBE": [0.37, 1.49, -1.6, 1.1, 3.0], "bonds_at_the_saddle": "C–C 1.98 Å", "log10_prefactor": 14.2}, {"step": "NH3(g) → NH3*", "times": "8", "rev-vdW-DF2": [-0.98, 0.0, 5.3, 5.2, 5.2], "r²SCAN+rVV10": [-1.05, 0.0, 5.3, 5.2, 5.2], "optB88-vdW": [-0.99, 0.0, 5.3, 5.2, 5.2], "RPBE": [0.0, 5.3, 5.2, 5.2]}, {"step": "CHC* → CH* + C*", "times": "4", "rev-vdW-DF2": [0.44, 1.3, -0.6, 1.7, 3.4], "r²SCAN+rVV10": [0.66, 1.51, -2.8, -0.1, 1.8], "optB88-vdW": [0.42, 1.31, -0.7, 1.6, 3.3], "RPBE": [0.5, 1.35, -1.1, 1.3, 3.1], "bonds_at_the_saddle": "C–C 1.96 Å", "log10_prefactor": 13.2}, {"step": "CH* → C* + H*", "times": "4", "rev-vdW-DF2": [0.43, 1.3, 0.7, 3.0, 4.5], "r²SCAN+rVV10": [0.42, 1.27, 1.0, 3.2, 4.7], "optB88-vdW": [0.48, 1.36, 0.1, 2.5, 4.1], "RPBE": [0.58, 1.43, -0.7, 1.8, 3.5], "bonds_at_the_saddle": "C–H 1.73 Å", "log10_prefactor": 14.4}, {"step": "NH3* + N* → NH2* + NH*", "times": "8", "rev-vdW-DF2": [-0.27, 0.93, 3.7, 5.1, 6.2], "r²SCAN+rVV10": [-0.42, 0.9, 4.0, 5.3, 6.3], "optB88-vdW": [-0.25, 0.94, 3.6, 5.1, 6.1], "RPBE": [-0.13, 0.98, 3.1, 4.7, 5.7], "bonds_at_the_saddle": "N–H 1.16 Å, N–H 1.55 Å", "log10_prefactor": 13.3}, {"step": "NH2* → NH* + H*", "times": "8", "rev-vdW-DF2": [-0.38, 0.74, 7.2, 8.2, 9.0], "r²SCAN+rVV10": [-0.31, 0.8, 6.5, 7.7, 8.5], "optB88-vdW": [-0.32, 0.82, 6.3, 7.5, 8.3], "RPBE": [-0.23, 0.87, 5.7, 7.0, 8.0], "bonds_at_the_saddle": "N–H 1.36 Å", "log10_prefactor": 14.7}, {"step": "NH* → H* + N*", "times": "16", "rev-vdW-DF2": [0.29, 1.37, 0.8, 3.1, 4.7], "r²SCAN+rVV10": [0.36, 1.47, -0.3, 2.2, 3.9], "optB88-vdW": [0.32, 1.43, 0.2, 2.6, 4.3], "RPBE": [0.35, 1.4, 0.5, 2.8, 4.4], "bonds_at_the_saddle": "N–H 1.39 Å", "log10_prefactor": 15.1}, {"step": "C* + N* → CN*", "times": "8", "rev-vdW-DF2": [-0.42, 1.44, -1.7, 1.0, 2.8], "r²SCAN+rVV10": [-0.78, 1.46, -1.9, 0.7, 2.6], "optB88-vdW": [-0.45, 1.45, -1.8, 0.9, 2.7], "RPBE": [-0.55, 1.4, -1.2, 1.3, 3.1], "bonds_at_the_saddle": "C–N 1.88 Å", "log10_prefactor": 13.6}, {"step": "CN* + H* → HCN*", "times": "8", "rev-vdW-DF2": [-0.07, 1.0, 3.3, 5.2, 6.5], "r²SCAN+rVV10": [0.06, 1.1, 2.3, 4.3, 5.7], "optB88-vdW": [-0.07, 1.02, 3.1, 5.0, 6.3], "RPBE": [-0.09, 1.0, 3.3, 5.2, 6.5], "bonds_at_the_saddle": "C–H 1.66 Å", "log10_prefactor": 13.9}, {"step": "HCN* → HCN(g)", "times": "8", "rev-vdW-DF2": [1.7, 1.7, -0.9, 2.2, 4.3], "r²SCAN+rVV10": [1.92, 1.92, -3.2, 0.3, 2.7], "optB88-vdW": [1.55, 1.55, 0.7, 3.5, 5.4], "RPBE": [0.83, 0.83, 8.3, 9.8, 10.8], "log10_prefactor": 17.1}, {"step": "2 H* → H2*, with no saddle by assumption", "times": "10", "values": "as above"}, {"step": "H2* → H2(g)", "times": "10", "values": "as above"}]}]}, "competing_reactions": {"fastest_steps_of_each_reactant_and_ligand": {"Ni(CH2CHCH2)(Cp)*": [{"step": "Ni(CH2CHCH2)(Cp)* → Ni(cyclo[CCHCHCHCH])(CH2CHCH2)* + H*", "values": "as above"}, {"step": "Ni(CH2CHCH2)(Cp)* → Ni(CH2CHCH2)* + (Cp)*", "rev-vdW-DF2": [-1.5, 8.1, 8.8, 9.3], "r²SCAN+rVV10": [-1.48, 0.52, 7.5, 8.3, 8.9], "optB88-vdW": [-1.55, 0.48, 8.0, 8.7, 9.2], "RPBE": [-1.3, 0.77, 4.9, 6.1, 7.0], "bonds_at_the_saddle": "Ni–C 1.99 Å", "log10_prefactor": 12.9}, {"step": "Ni(CH2CHCH2)(Cp)* → Ni(CH2CHCH)(Cp)* + H*", "rev-vdW-DF2": [-1.61, 0.55, 7.8, 8.6, 9.2], "r²SCAN+rVV10": [-1.85, 0.51, 8.2, 8.9, 9.5], "optB88-vdW": [-1.55, 0.55, 7.8, 8.6, 9.2], "RPBE": [-1.2, 0.4, 9.4, 9.9, 10.3], "bonds_at_the_saddle": "C–H 1.50 Å", "log10_prefactor": 13.4}, {"step": "Ni(CH2CHCH2)(Cp)* → Ni(CH2CHCH2)Cp(g)", "rev-vdW-DF2": [1.08, 1.08, 5.5, 7.4, 8.8], "r²SCAN+rVV10": [1.18, 1.18, 4.4, 6.5, 8.0], "optB88-vdW": [1.03, 1.03, 6.1, 7.9, 9.1], "RPBE": [-0.55, 0.0, 13.0, 13.1, 13.1], "log10_prefactor": 16.9}], "NH3*": [{"step": "NH3* → NH3(g)", "rev-vdW-DF2": [0.98, 0.98, 5.8, 7.3, 8.4], "r²SCAN+rVV10": [1.05, 1.05, 5.0, 6.7, 7.9], "optB88-vdW": [0.99, 0.99, 5.7, 7.3, 8.4], "RPBE": [11.1, 11.8, 12.2], "log10_prefactor": 15.9}, {"step": "NH3* + N* → NH2* + NH*", "values": "as above"}, {"step": "NH3* + NH* → 2 NH2*", "rev-vdW-DF2": [0.4, 1.18, 1.1, 3.0, 4.4], "r²SCAN+rVV10": [0.25, 1.05, 2.5, 4.2, 5.4], "optB88-vdW": [0.39, 1.19, 1.1, 3.0, 4.4], "RPBE": [0.45, 1.22, 0.8, 2.7, 4.1], "bonds_at_the_saddle": "N–H 1.16 Å, H–N 1.51 Å", "log10_prefactor": 13.4}, {"step": "NH3* → NH2* + H*", "rev-vdW-DF2": [0.02, 1.26, 0.5, 2.5, 4.0], "r²SCAN+rVV10": [-0.06, 1.28, 0.3, 2.4, 3.9], "optB88-vdW": [0.07, 1.32, -0.2, 2.0, 3.5], "RPBE": [0.22, 1.45, -1.5, 0.9, 2.6], "bonds_at_the_saddle": "N–H 1.50 Å", "log10_prefactor": 13.6}], "CH2CHCH2*": [{"step": "CH2CHCH2* → CH2CHCH* + H*", "values": "as above"}], "(Cp)*": [{"step": "(Cp)* → CHCHCHCHCH*", "rev-vdW-DF2": [0.52, 0.9, 3.6, 5.2, 6.3], "r²SCAN+rVV10": [0.49, 0.91, 3.6, 5.1, 6.3], "optB88-vdW": [0.61, 0.97, 2.9, 4.6, 5.8], "RPBE": [0.7, 1.02, 2.4, 4.2, 5.4], "bonds_at_the_saddle": "C–C 2.04 Å", "log10_prefactor": 13.2}, {"step": "(Cp)* → cyclo[CCHCHCHCH]* + H*", "rev-vdW-DF2": [0.67, 1.19, 2.2, 4.2, 5.6], "r²SCAN+rVV10": [0.68, 1.25, 1.6, 3.7, 5.1], "optB88-vdW": [0.72, 1.24, 1.6, 3.7, 5.2], "RPBE": [0.74, 1.28, 1.2, 3.4, 4.9], "bonds_at_the_saddle": "C–H 1.89 Å", "log10_prefactor": 14.7}]}, "the_precursor_alone": {"about": "One dose and purge of the precursor on the clean face at 400 °C, in rev-vdW-DF2's simulation.", "gases_given_off_less_taken_up_per_nm2": {"H2(g)": 6.8, "Ni(CH2CHCH2)Cp(g)": -2.2, "C2H2(g)": 0.0097}, "left_on_each_nm2": {"CCHCHC*": 2.3, "CCHCCHC*": 0.99, "CHCCHC*": 0.78}, "one_of_its_routes": "Ni(CH2CHCH2)Cp(g) → Ni(s) + 2 CCHCHC* + 3 H2(g)", "steps": [{"step": "Ni(CH2CHCH2)Cp(g) → Ni(CH2CHCH2)(Cp)*", "values": "as above"}, {"step": "Ni(CH2CHCH2)(Cp)* → Ni(cyclo[CCHCHCHCH])(CH2CHCH2)* + H*", "values": "as above"}, {"step": "Ni(cyclo[CCHCHCHCH])(CH2CHCH2)* → Ni(CH2CHCH2)* + cyclo[CCHCHCHCH]*", "values": "as above"}, {"step": "cyclo[CCHCHCHCH]* → CHCHCHCHC*", "values": "as above"}, {"step": "CHCHCHCHC* → CHCCHCHC* + H*", "values": "as above"}, {"step": "CHCCHCHC* → CCHCHC* + CH*", "values": "as above"}, {"step": "Ni(CH2CHCH2)* → Ni* + CH2CHCH2*", "values": "as above"}, {"step": "CH2CHCH2* → CH2CHCH* + H*", "values": "as above"}, {"step": "CH2CHCH* → CHCHCH* + H*", "values": "as above"}, {"step": "CHCHCH* → C2H2* + CH*", "values": "as above"}, {"step": "2 CH* → C2H2*", "values": "as above"}, {"step": "C2H2* → CHC* + H*", "times": "2", "values": "as above"}, {"step": "2 CHC* → CCHCHC*", "values": "as above"}, {"step": "2 H* → H2*, with no saddle by assumption", "times": "3", "values": "as above"}, {"step": "H2* → H2(g)", "times": "3", "values": "as above"}, {"step": "Ni* → Ni(s)", "values": "as above"}]}, "by_thermodynamics": {"about": "Each reactant's most favourable overall reaction by itself or with the film, whatever its rate, among the calculated solids and this network's gases, by rev-vdW-DF2's free energy at 300 °C.", "Ni(CH2CHCH2)Cp": {"reaction": "Ni(CH2CHCH2)Cp(g) → Ni(s) + 11/2 C(s) + 5/2 CH4(g)", "electronic energy, and free energy at 200, 300 and 400 °C with each gas at 1 bar, in eV": {"rev-vdW-DF2": [-4.39, -5.11, -5.25, -5.38], "r²SCAN+rVV10": [-4.53, -5.25, -5.39, -5.52], "optB88-vdW": [-4.5, -5.22, -5.36, -5.49], "RPBE": [-3.59, -4.31, -4.45, -4.57]}, "agreement": "The functionals agree on the sign at 300 °C, where they differ by up to 0.94 eV, or 18% of its mean size."}, "NH3": {"reaction": "NH3(g) → 3/2 H2(g) + 1/2 N2(g)", "electronic energy, and free energy at 200, 300 and 400 °C with each gas at 1 bar, in eV": {"rev-vdW-DF2": [0.84, -0.01, -0.12, -0.24], "r²SCAN+rVV10": [0.99, 0.14, 0.03, -0.09], "optB88-vdW": [0.77, -0.08, -0.19, -0.31], "RPBE": [0.8, -0.05, -0.16, -0.28]}, "agreement": "The functionals disagree on the sign at 300 °C, where they differ by up to 0.22 eV, or 176% of its mean size."}}, "decomposition_in_the_gas": {"method": "Single points in Gaussian bases in our DFT code, on PBE0-D3(BJ) structures, for the single steps that a search with the learned potential OrbMol-v2 found likeliest. Saddles have transition-state theory's rates, and bonds that break without one a ceiling, from rejoining at every collision. The rates are for 10 Pa of the vapour in 100 Pa of N2, and are forward ones alone, so less is lost where the products rejoin. Surfaces, chains and routes of several steps aren't counted, and can be far faster. Against 5 measured rates of silanes' and aluminium alkyls' eliminations at high pressure, the rates were off by a mean factor of 18.1 in ωB97M-V, 19.8 in PBE0-D3(BJ) and 86.0 in r²SCAN-D4. As free-energy barriers, in ωB97M-V, 8 differences between them of over 0.2 eV (0.68 on average) were 29% off, and 100% had the right sign. So ωB97M-V missed our pass mark (tenfold, with differences under 50% off and 85% right in sign). No transition metal's rate was checked, nor the slowing at low pressure. These rates aren't in the simulation.", "Ni(CH2CHCH2)Cp": {"fastest_at_400_°C": "Ni(CH2CHCH2)Cp → NiHCp + CH2CCH2", "doubts": ["Some of these results are doubtful; see the notes after them."], "log10 of a ceiling on the calculated channels' forward rate per second at 200, 300 and 400 °C": {"ωB97M-V": [-7.3, -2.6, 0.7], "PBE0-D3(BJ)": [-8.6, -3.6, -0.2], "r²SCAN-D4": [-12.4, -6.8, -2.9], "ωB97M(2)": [-23.1, -15.6, -10.4], "CCSD(T)": [-15.0, -8.9, -4.7]}, "notes_on_the_results": {"doubts": ["The fastest channel, Ni(CH2CHCH2)Cp → NiHCp + CH2CCH2, needs a change of spin, so its real rate may be lower by many powers of ten.", "ωB97M-V's energy of Ni(CH2CHCH2)Cp → NiHCp + CH2CCH2 is 70 kJ/mol below CCSD(T)'s 337 (both electronic), so the main value is unsure.", "The energy of Ni(CH2CHCH2)Cp → NiHCp + CH2CCH2 by ωB97M(2) lies 97 kJ/mol outside the other functionals' 267 to 313 (all electronic). Either side may be wrong."]}}, "NH3": {"fastest_at_400_°C": "NH3 → NH2 + H", "log10 of a ceiling on the calculated channels' forward rate per second at 200, 300 and 400 °C": {"ωB97M-V": [-38.2, -29.6, -23.6], "PBE0-D3(BJ)": [-36.8, -28.6, -22.7], "r²SCAN-D4": [-36.3, -28.1, -22.3], "ωB97M(2)": [-38.4, -29.8, -23.8], "CCSD(T)": [-37.9, -29.4, -23.5]}}}}, "simulated_growth": {"about": "Simulated every 25 °C. Growth is the metal's atoms a nm² in the last cycle, and counts from 0.15. It's unlimited, as in chemical vapour deposition, if it's over 30 or if a dose of the precursor by itself still deposits over a quarter as much after 200 to 1,900 s of it, on the shared steps, which lack any traps or routes that this cycle's add. That deposit may then still be changing, by tenfold or more. What one reactant deposits otherwise is named at about that share, and etching is a net loss of the metal. Such rates assume an endless supply of gas. Self-limited growth needn't be saturated, since the cycle may clear the residues that stop a reactant by itself. A window is where growth is self-limited, the metal's share of the deposit is within 9 at.% of the film's, the precursor doesn't go on depositing with its residues, and no foreign solid is named. One is named only if it's favoured at the end of every dose (in unlimited growth, of the precursor's), among the elements and the incomplete set of compounds, nearly all binary, that were calculated. The face also has to hold over one atom a nm² of each of its foreign elements, even if only in whole ligands, so a solid may be favoured within a window too. Of several, the one that gains most for each of its atoms is named, though another may be more stable. All four functionals put every checked deposition from a halide, a carbonyl or RuO4 too far uphill, by about half of its enthalpy's mean size, so a lack of growth, or etching, may be false even where they agree.", "doubt": "The precursor's carbon has no sink in the model's main runs, so any that stays shuts the face, and limits the growth by assumption. A lack of deposition by the precursor alone, or a window's upper end, is therefore no sign that it's stable. In the other limit, if its carbon can also become graphite with no barrier, which may be too easy, the precursor alone first goes on depositing at 300 °C in rev-vdW-DF2. Only bare C atoms and chains become graphite, so any other fragments can jam the face, and delay that by over 100 K. Near or below the simulated amounts of N*, DFT's layers rebuild the face or react, so their saturation is unsure, and a real face may go on reacting. Whether rev-vdW-DF2 has a window rests on which adsorbates are assumed to crowd each other.", "rev-vdW-DF2": {"°C": [100, 150, 200, 250, 300, 350, 400], "Ni in a cycle": [0, 0, 0, 0, 0.85, 2.2, 2.2], "Ni from the precursor alone, with no sink for its carbon": [0, 0, 0, 0, 0, 0, 0], "Ni from the precursor alone, if its residues can form solids, and its carbon graphite, with no barrier": [0, 0, 0, 0, 3.8, 17, 400], "C left in broken ligands by its first dose": [12, 14, 16, 17, 17, 17, 17], "at_275_°C_where_the_cycles_give_no_growth": {"left_on_each_nm2": {"N*": 6.5, "CCHCHC*": 1.9, "CHCCHC*": 0.87, "CCHCCHC*": 0.82}, "most_limiting_step": "C* + N* → CN*, in the dose and purge of NH3. Its barrier on the bare face is 1.44 eV. Made ten times faster both ways, it raises the growth a few cycles later from 0.15 to 1.1, the most of 35 tried that pile up no residue. Over the last 20 of 200 more cycles the mean growth is 1.1 with that haste, and 0.15 without."}}, "r²SCAN+rVV10": {"°C": [100, 150, 200, 250, 300, 350, 400], "Ni in a cycle": [0, 0, 0, 0, 0, 0.9, 2.2], "Ni from the precursor alone, with no sink for its carbon": [0, 0, 0.013, 0, 0, 0, 0], "Ni from the precursor alone, if its residues can form solids, and its carbon graphite, with no barrier": [0, 0, 0.021, 2.8, 9.4, 28, 540], "C left in broken ligands by its first dose": [11, 12, 13, 17, 18, 18, 18], "at_325_°C_where_the_cycles_give_no_growth": {"left_on_each_nm2": {"N*": 5.8, "CCHCHC*": 3.2, "CHCCHC*": 0.83, "CCHCCHC*": 0.22}, "most_limiting_step": "C* + N* → CN*, in the dose and purge of NH3. Its barrier on the bare face is 1.46 eV. Made ten times faster both ways, it raises the growth a few cycles later from 0.019 to 2.2, the most of 39 tried that pile up no residue. Over the last 20 of 200 more cycles the mean growth is 2.2 with that haste, and 0.019 without."}}, "optB88-vdW": {"°C": [100, 150, 200, 250, 300, 350, 400], "Ni in a cycle": [0, 0, 0, 0, 0.46, 2.2, 2.2], "Ni from the precursor alone, with no sink for its carbon": [0, 0.0061, 0, 0, 0, 0, 0], "Ni from the precursor alone, if its residues can form solids, and its carbon graphite, with no barrier": [0, 0.0061, 0, 0, 2.7, 14, 260], "C left in broken ligands by its first dose": [12, 13, 16, 16, 17, 17, 17], "at_275_°C_where_the_cycles_give_no_growth": {"left_on_each_nm2": {"N*": 8.2, "CCHCHC*": 2.5, "CCHCCHC*": 0.78, "CHCCHC*": 0.26}, "most_limiting_step": "C* + N* → CN*, in the dose and purge of NH3. Its barrier on the bare face is 1.45 eV. Made ten times faster both ways, it raises the growth a few cycles later from 0.078 to 0.47, the most of 32 tried that pile up no residue. Over the last 20 of 200 more cycles the mean growth is 0.47 with that haste, and 0.078 without."}}, "RPBE": {"outcomes": {"50 to 650 °C": "no growth of Ni"}, "°C": [100, 150, 200, 250, 300, 350, 400], "Ni in a cycle": [0, 0, 0, 0, 0, 0, 0], "Ni from the precursor alone, with no sink for its carbon": [0, 0, 0, 0, 0, 0, 0], "Ni from the precursor alone, if its residues can form solids, and its carbon graphite, with no barrier": [0, 0, 0, 0, 0, 0, 0], "C left in broken ligands by its first dose": [0, 0, 0, 0, 0, 0, 0], "at_400_°C_where_the_cycles_give_no_growth": {"left_on_each_nm2": {"N*": 0.56}, "most_limiting_step": "Ni(CH2CHCH2)(Cp)* → Ni(cyclo[CCHCHCHCH])(CH2CHCH2)* + H*, in the dose and purge of Ni(CH2CHCH2)Cp. Its barrier on the bare face is 0.42 eV. Made ten times faster both ways, it raises the growth a few cycles later from 1e-05 to 7.1e-05, the most of 45 tried that pile up no residue. Over the last 20 of 200 more cycles the mean growth is 7.1e-05 with that haste, and 1e-05 without."}}, "rev-vdW-DF2, if every adsorbate crowds every other": {"50 to 500 °C": "no growth of Ni, with solid C favoured", "525 to 550 °C": "unlimited growth, with solid C favoured", "575 to 600 °C": "self-limited growth", "625 to 650 °C": "unlimited growth, with solid C favoured"}}, "one_simulated_cycle": {"about": "Cycle 3 of rev-vdW-DF2's simulation at 375 °C, on each nm². Only the largest amounts are given.", "doses": [{"dose": "Ni(CH2CHCH2)Cp", "gases_given_off_less_taken_up": {"H2(g)": 6.7, "Ni(CH2CHCH2)Cp(g)": -2.2, "N2(g)": 0.35, "HCN(g)": 0.17}, "left_after_its_purge": {"N*": 3.0, "CCHCHC*": 2.7, "CCHCCHC*": 0.75, "CHCCHC*": 0.71}}, {"dose": "NH3", "gases_given_off_less_taken_up": {"H2(g)": 270, "NH3(g)": -180, "N2(g)": 81, "HCN(g)": 17}, "left_after_its_purge": {"N*": 3.9}}]}, "simulated_window_up_to_400_°C": {"rev-vdW-DF2": "325 to 400 °C", "r²SCAN+rVV10": "375 to 400 °C", "optB88-vdW": "325 to 400 °C", "RPBE": "none", "agreement": "The functionals disagree on whether there is one.", "rev-vdW-DF2, if every adsorbate crowds every other": "none", "what the precursor's own deposition leaves of each window if its carbon can also become graphite with no barrier": {"rev-vdW-DF2": "none", "r²SCAN+rVV10": "none", "optB88-vdW": "none"}, "caveat": "Within rev-vdW-DF2's window, a long dose of the precursor by itself favours solid C. It might go on decomposing on that solid, which the model can't show, so a real window may end far lower.", "solids_within_a_cycle": "At 375 °C rev-vdW-DF2 favours solid C after Ni(CH2CHCH2)Cp, by 1.03 eV an atom; and Ni3N (which is unstable to its elements at 300 °C, and so stands for an impure film) after NH3, by 0.04 eV an atom. The model keeps such atoms on top, for another dose to remove, so a real film may be less pure, or that solid.", "self-limited growth, without the window's other conditions": {"rev-vdW-DF2": "300 to 400 °C", "r²SCAN+rVV10": "350 to 400 °C", "optB88-vdW": "300 to 400 °C", "RPBE": "none"}}}